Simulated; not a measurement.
{"formula": "C9H10N2OS", "space_group": "P2_1", "property": "Bader charges", "method": {"name": "r²SCAN+rVV10, with Bader's analysis of the density", "program": "our DFT code", "known_error": "In our tests on over 100 crystals, our DFT code's and VASP's mean charges of an element differed by 0.01 e in the median, and by about 0.3 e at most, in perchlorates, where our DFT code's match a calculation with all the electrons."}, "notes": ["Sites are numbered by element in the order of the structure's list, and are given only where an element's atoms differ by 0.05 e or more.", "A Bader charge is not an oxidation state: in a salt it's usually smaller, and in an alloy it also counts how the atoms share the space.", "Our own script averages the atoms' charges, and gives any maximum of the density on a bond between two like atoms of a non-metal or metalloid to those atoms.", "The remaining notes are on the crystal's structure and ground state.", "In a crystal of molecules, the gap in r²SCAN+rVV10 was typically 35 to 45% narrower than by G₀W₀ in our tests."], "structure": {"cell": {"a": 6.873, "b": 5.055, "c": 13.423, "beta": 104.83}, "sites": [["C", "2a", 0.0007, 0, 0.3019], ["C", "2a", 0.0085, 0.1596, 0.3863], ["C", "2a", 0.016, 0.6164, 0.1369], ["C", "2a", 0.1826, 0.9039, 0.2858], ["C", "2a", 0.1942, 0.2228, 0.4529], ["C", "2a", 0.1862, 0.7362, 0.1987], ["C", "2a", 0.3518, 0.4954, 0.0558], ["C", "2a", 0.3651, 0.1219, 0.4302], ["C", "2a", 0.4237, -0.0031, 0.7406], ["H", "2a", 0.129, 0.738, 0.5995], ["H", "2a", 0.1415, 0.4545, 0.7525], ["H", "2a", 0.2058, 0.3475, 0.5197], ["H", "2a", 0.2505, 0.6089, -0.0049], ["H", "2a", 0.287, 0.3076, 0.0705], ["H", "2a", 0.2899, 0.9729, 0.7693], ["H", "2a", 0.3929, 0.1077, 0.6688], ["H", "2a", 0.4965, 0.4651, 0.0382], ["H", "2a", 0.513, 0.1669, 0.4796], ["H", "2a", 0.4936, 0.8062, 0.7345], ["O", "2a", 0.4882, 0.435, 0.8478], ["N", "2a", 0.1281, 0.0131, 0.9129], ["N", "2a", 0.3624, 0.9659, 0.3496], ["S", "2a", 0.4079, 0.6929, 0.167]], "relaxed_in": "r²SCAN+rVV10", "starting_structure": "a measured one from the Crystallography Open Database"}, "values": {"mean_charges_e": {"C": 0.14, "H": 0.1, "O": -1.36, "N": -1.32, "S": 1.66}, "charges_of_unlike_sites_e": {"C1": -0.03, "C2": -0.05, "C3": 0.89, "C4": 0.58, "C5": -0.05, "C6": -0.13, "C7": -0.23, "C8": 0.54, "C9": -0.22, "H1": 0.05, "H2": 0.1, "H3": 0.06, "H4": 0.15, "H5": 0.14, "H6": 0.11, "H7": 0.11, "H8": 0.14, "H9": 0.06, "H10": 0.13}, "mean_basin_volumes_Å3": {"C": 11.0, "H": 6.0, "O": 17.3, "N": 18.9, "S": 9.0}}, "ground_state": {"method": "r²SCAN+rVV10", "program": "our DFT code", "energy_above_hull_meV_per_atom": 304, "magnetic_order": "none"}, "run_times": {"this_property": ["Our DFT code, r²SCAN+rVV10 single point with Bader charges (46 atoms, 100 k-points): 28 s on 16 vCPUs (AMD EPYC)."]}}